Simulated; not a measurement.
{"formula": "CuZnMnSnSe4", "space_group": "I-4", "property": "effective masses", "method": {"name": "r²SCAN+rVV10 without spin–orbit coupling or phonons, as the bare bands' conductivity masses, averaged over each edge's carriers at 300 K", "program": "The DFT code and BoltzTraP2 26.3.1", "known_error": "We have no test on magnets, whose masses depend strongly on the functional."}, "notes": ["A carrier's mass is the harmonic mean over directions.", "The distance to the next band is the least at one k-point, among the states within 0.1 eV of the edge.", "The masses are averaged over magnetic domains.", "Spin–orbit coupling on its heavy atoms can change the masses markedly.", "The moments are held in their order, which a real crystal may have lost at 300 K. Another order, even of nearly the same energy, can halve or double a heavy mass.", "The remaining notes are on the crystal's structure and ground state.", "r²SCAN+rVV10 can choose the wrong magnetic order, or give one to a crystal that really has none."], "caution": "Some of these results are doubtful; see the notes after them.", "values": {"electron_mass_mₑ": 1.2, "electron_masses_by_direction_mₑ": {"in the ab plane": 0.94, "along c": 3.1}, "electron_density_of_states_mass_mₑ": 2.4, "effective_density_of_conduction_states_at_300_K_per_cm3": 9.4e+19, "distance_to_the_next_conduction_band_of_its_spin_eV": 1.05, "hole_mass_mₑ": 0.58, "hole_masses_by_direction_mₑ": {"in the ab plane": 0.46, "along c": 1.1}, "hole_density_of_states_mass_mₑ": 1.3, "effective_density_of_valence_states_at_300_K_per_cm3": 3.6e+19, "distance_to_the_next_valence_band_of_its_spin_eV": 0.71}, "structure": {"cell": {"a": 5.805, "c": 11.657}, "sites": [["Cu", "2a", 0, 0, 0], ["Zn", "2c", 0, 0.5, 0.25], ["Mn", "2d", 0, 0.5, 0.75], ["Sn", "2b", 0, 0, 0.5], ["Se", "8g", 0.2219, 0.2301, 0.1303]], "relaxed_in": "r²SCAN+rVV10", "starting_structure": "a calculated one from the Open Quantum Materials Database"}, "ground_state": {"method": "r²SCAN+rVV10", "program": "dft", "energy_above_hull_meV_per_atom": 99, "magnetic_order": "antiferromagnetic"}, "notes_on_the_results": {"notes": ["The gap of these bands, 0.11 eV, is well under HSE06's, 0.44, but HSE06 can overstate the gaps of such compounds, so either may be the nearer.", "The real crystal may be a metal, without these band edges.", "The magnetic cell is twice as large as the crystal's primitive cell. That folds the bands, so the next band can be the same one, brought from another wavevector.", "The remaining notes are on the crystal's structure and ground state.", "A non-collinear magnetic order, of which none was calculated, is likely to be lower.", "In its magnetic order, a distortion strains the crystal by up to 1.8% and shifts atoms by up to 0.08 Å, which is averaged out in the structure that is given.", "Calculated moments can open a gap as narrow as this crystal's in one that is really a metal, as r²SCAN's do in TaSe₂, though a real gap may also be wider."]}, "run_times": {"this_property": ["r²SCAN+rVV10 single point with band energies, 6 runs (16 atoms, 288 k-points, spin-polarised): from 90 s (bands at 1 k-point) to 5.0 min (bands at 320 k-points) on 16 vCPUs, summing to 21 min.", "BoltzTraP2, band interpolation and Boltzmann transport (16 atoms, 4 bands, 592 irreducible k-points): 7 s on 4 vCPUs (AMD EPYC).", "Together these used 5.7 vCPU-hours."]}}